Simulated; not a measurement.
{"formula": "NaGdTeS", "space_group": "R3m", "property": "effective masses", "method": {"name": "r²SCAN+rVV10 without spin–orbit coupling or phonons, as the bare bands' conductivity masses, averaged over each edge's carriers at 300 K", "program": "The DFT code and BoltzTraP2 26.3.1", "known_error": "We have no test on magnets, whose masses depend strongly on the functional."}, "notes": ["A carrier's mass is the harmonic mean over directions.", "The distance to the next band is the least at one k-point, among the states within 0.1 eV of the edge.", "The masses are averaged over magnetic domains.", "Spin–orbit coupling on its heavy atoms can change the masses markedly.", "Spin–orbit coupling splits a degenerate valence top, and can make the holes' density-of-states mass lighter.", "The moments are held in their order, which a real crystal may have lost at 300 K. Another order, even of nearly the same energy, can halve or double a heavy mass.", "The magnetic cell is 4 times as large as the crystal's primitive cell. That folds the bands, so the next band can be the same one, brought from another wavevector.", "The remaining notes are on the crystal's structure and ground state.", "The gap in r²SCAN+rVV10 is typically 20 to 30% too narrow, by our tests.", "With spin–orbit coupling a gap in r²SCAN+rVV10 is usually too narrow, so it needn't be nearer the real one than the gap without.", "r²SCAN+rVV10 can choose the wrong magnetic order, or give one to a crystal that really has none."], "structure": {"cell": {"a": 4.206, "c": 21.102}, "sites": [["Na", "3a", 0, 0, 0], ["Gd", "3a", 0, 0, 0.4826], ["Te", "3a", 0, 0, 0.2388], ["S", "3a", 0, 0, 0.7498]], "relaxed_in": "r²SCAN+rVV10", "starting_structure": "a calculated one from the Open Quantum Materials Database"}, "values": {"electron_mass_mₑ": 0.71, "electron_masses_by_direction_mₑ": {"in the ab plane": 0.68, "along c": 0.79}, "electron_density_of_states_mass_mₑ": 1.7, "effective_density_of_conduction_states_at_300_K_per_cm3": 5.6e+19, "distance_to_the_next_conduction_band_of_its_spin_eV": 0.0, "hole_mass_mₑ": 0.76, "hole_masses_by_direction_mₑ": {"in the ab plane": 0.53, "along c": 5.3}, "hole_density_of_states_mass_mₑ": 1.7, "effective_density_of_valence_states_at_300_K_per_cm3": 5.5e+19, "distance_to_the_next_valence_band_of_its_spin_eV": 0.0}, "ground_state": {"method": "r²SCAN+rVV10", "program": "dft", "energy_above_hull_meV_per_atom": 36, "magnetic_order": "antiferromagnetic"}, "notes_on_the_results": {"notes": ["Two bands of one spin meet at the conduction bottom, to within 5 meV.", "Two bands of one spin meet at the valence top, to within 5 meV."]}, "run_times": {"this_property": ["r²SCAN+rVV10 single point with band energies, 7 runs (16 atoms, 128 k-points, spin-polarised): from 33 s (bands at 1 k-point) to 3.0 min (bands at 320 k-points) on 16 vCPUs (Intel Xeon), summing to 14 min.", "BoltzTraP2, band interpolation and Boltzmann transport (16 atoms, 14 bands, 784 irreducible k-points): 29 s on 4 vCPUs (Intel Xeon).", "Together these used 3.7 vCPU-hours."]}}